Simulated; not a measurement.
{"formula": "Cu2InAlSe2S2", "space_group": "P1", "property": "dielectric response", "method": {"name": "r²SCAN perturbation theory, at 0 K", "program": "dft"}, "notes": ["In our tests on crystals that have gaps under 1.5 eV and no Pb or Bi, the electronic permittivity was up to 40% off.", "Our six compounds of Cu had electronic permittivities 15 to 38% too high.", "The indices and the reflectance, at normal incidence, hold well below the gap and above the vibrations, and the polarisability is by Clausius and Mossotti's relation. A single permittivity is a mean over directions, and the single index and the reflectance follow from the mean electronic permittivity. The principal indices are listed lowest first, and the birefringence is their spread.", "Tensors have x along a and y in the plane of a and b, and a Born tensor is that of the atom at its site's listed position, with a row for each direction of the field. An element's sites are numbered in the structure's order.", "The listed frequencies are harmonic, at Γ and transverse, with each degenerate set given once. Stability away from Γ wasn't calculated.", "The static permittivity is for a cell that keeps its shape, so it leaves out any part from a piezoelectric strain.", "The remaining notes are on the crystal's structure and ground state.", "r²SCAN puts Cu's and Ag's filled d levels too high, so such a compound's gap is typically 0.6 to 1.1 eV too narrow, and can close."], "caution": "Some of these results are doubtful; see the notes after them.", "values": {"static_permittivity": 10.2, "electronic_permittivity": 7.66, "ionic_permittivity": 2.51, "refractive_index": 2.77, "principal_refractive_indices": [2.738, 2.766, 2.796], "birefringence": 0.058, "reflectance_below_the_gap": 0.22, "electronic_polarisability_Å3_per_formula_unit": 28.1, "static_permittivity_tensor": [[10.0, 0.02, 0.1], [0.02, 9.97, -0.05], [0.1, -0.05, 10.5]], "electronic_permittivity_tensor": [[7.68, 0, 0.16], [0, 7.65, -0.01], [0.16, -0.01, 7.63]], "born_charges_e": [{"site": "Cu1", "mean": 0.83, "tensor": [[0.86, 0.11, -0.12], [-0.11, 0.92, -0.05], [-0.14, 0.01, 0.72]]}, {"site": "Cu2", "mean": 0.81, "tensor": [[0.79, -0.09, 0.06], [0.1, 0.75, 0.1], [0.03, 0.18, 0.89]]}, {"site": "In", "mean": 2.91, "tensor": [[2.84, 0.01, 0.01], [-0.01, 2.84, 0.01], [-0.02, -0.05, 3.03]]}, {"site": "Al", "mean": 2.55, "tensor": [[2.52, 0.37, 0.01], [-0.37, 2.51, -0.02], [0, -0.01, 2.63]]}, {"site": "Se1", "mean": -1.65, "tensor": [[-1.77, -0.2, -0.62], [0.04, -1.49, -0.01], [-0.53, -0.12, -1.69]]}, {"site": "Se2", "mean": -1.67, "tensor": [[-1.5, 0.01, -0.13], [0.15, -1.8, 0.67], [-0.23, 0.55, -1.7]]}, {"site": "S1", "mean": -1.89, "tensor": [[-1.71, -0.16, -0.02], [0.15, -2.01, -0.76], [0.12, -0.74, -1.94]]}, {"site": "S2", "mean": -1.9, "tensor": [[-2.03, -0.06, 0.81], [0.06, -1.73, 0.06], [0.76, 0.19, -1.95]]}], "infrared_active_frequencies_cm-1": [67, 68, 83, 95, 98, 104, 145, 148, 169, 177, 203, 207, 218, 256, 267, 277, 304, 315, 344, 395, 419], "permittivity_that_each_adds": [0.01, 0.01, 0.13, 0.01, 0.05, 0.07, 0.14, 0.15, 0.29, 0.04, 0.06, 0.06, 0.25, 0.0, 0.09, 0.09, 0.08, 0.18, 0.29, 0.23, 0.27], "other_optical_frequencies_cm-1": [], "highest_polar_longitudinal_frequency_cm-1": 443}, "structure": {"cell": {"a": 5.549, "b": 5.551, "c": 6.771, "alpha": 114.16, "beta": 113.85, "gamma": 89.99}, "sites": [["Cu", "1a", 0, 0, 0], ["Cu", "1a", 0.2832, 0.7797, 0.4997], ["In", "1a", 0.7431, 0.2795, 0.4994], ["Al", "1a", 0.5016, 0.5426, 0.9993], ["Se", "1a", 0.1521, 0.1461, 0.7635], ["Se", "1a", 0.8877, 0.4157, 0.2354], ["S", "1a", 0.3633, 0.8808, 0.2343], ["S", "1a", 0.6178, 0.6704, 0.7644]], "relaxed_in": "r²SCAN", "starting_structure": "a calculated one from the Open Quantum Materials Database"}, "ground_state": {"method": "r²SCAN", "program": "dft", "energy_above_hull_meV_per_atom": 42, "magnetic_order": "none"}, "notes_on_the_results": {"notes": ["The k-mesh may be coarse for the vibrations. It wasn't refined further, since a small error in their forces would change the static permittivity by under 4%.", "The least direct gap is only 0.92 eV in r²SCAN, whose gaps are usually too narrow, so the electronic permittivity and the figures that follow from it may be too large. In our tests r²SCAN's ε∞ was 7% above measurement in GaAs, but 29% in Cu₂O, whose band edge has d states.", "Of the 2.51 that the ions add to the mean permittivity, 0.29 comes from the vibration at 344 cm⁻¹ (kinetic energy 82% Al and 16% Se), 0.29 from that at 169 cm⁻¹ (54% Se and 37% Cu) and 0.27 from that at 419 cm⁻¹ (58% Al and 42% S). The lowest vibration that adds 0.1 or more is at 83 cm⁻¹ (43% Cu and 39% In), and adds 0.13. The polar vibrations' mean frequency, weighted by what each adds and taken over inverse squares, is 182 cm⁻¹.", "The lowest optical vibration's kinetic energy is 58% Cu, 21% Se and 15% In, and the highest one's 58% Al and 42% S."], "on_the_method": {"known_error": "In our tests against measurements, in r²SCAN, electronic permittivities over 5, in transition metals' compounds, were typically 16% too high (12 crystals), and static ones under 20 in those compounds were 13% off (10, mostly measured at room temperature)."}}, "run_times": {"this_property": ["r²SCAN DFPT Γ-point phonons, permittivity and Born charges with their ground state (8 atoms, 150 k-points, 800-point k-mesh for the density and further k-points of its own for the field's response): 4.8 min on 16 vCPUs (AMD EPYC)."]}}